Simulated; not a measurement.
{"formula": "Sc3Pt5", "space_group": "Cmmm", "property": "electric field gradients and quadrupole couplings", "method": {"name": "r²SCAN", "program": "dft", "known_error": "These runs use's own PAW data, which differ from the ground state's."}, "notes": ["The gradients are for atoms at rest. Vzz is the tensor's principal value of largest size. A coupling is the size of eQVzz/h, for the isotope's tabulated quadrupole moment Q (Stone, IAEA, INDC(NDS)-0833, 2021). A site's number counts its element's sites in the structure's order.", "Spin–orbit coupling is left out, which can move the gradients at and beside Pt. In our tests it moved some heavy elements' by next to nothing, and Bi's in Bi₂Se₃ by over half."], "caution": "Some of these results are doubtful; see the notes after them.", "values": {"sites": {"Sc1": {"Vzz_1e21_V_per_m2": 4.06, "asymmetry": 0.63, "isotope": "45Sc", "quadrupole_coupling_size_MHz": 21.6, "highest_NQR_line_MHz": 4.44}, "Sc2": {"Vzz_1e21_V_per_m2": 0.49, "asymmetry": 0.95, "isotope": "45Sc", "quadrupole_coupling_size_MHz": 2.63, "highest_NQR_line_MHz": 0.508}, "Pt1": {"Vzz_1e21_V_per_m2": 24.6, "asymmetry": 0.03, "Vzz_axis": "along c"}, "Pt2": {"Vzz_1e21_V_per_m2": -20.3, "asymmetry": 0.71, "Vzz_axis": "towards a neighbouring Pt"}, "Pt3": {"Vzz_1e21_V_per_m2": -4.64, "asymmetry": 0.51, "Vzz_axis": "along c"}}}, "structure": {"cell": {"a": 7.526, "b": 8.286, "c": 4.286}, "sites": [["Sc", "2a", 0, 0, 0], ["Sc", "4j", 0, 0.2885, 0.5], ["Pt", "2b", 0.5, 0, 0], ["Pt", "4e", 0.25, 0.25, 0], ["Pt", "4h", 0.2157, 0, 0.5]], "relaxed_in": "r²SCAN", "starting_structure": "a calculated one from the Alexandria database"}, "ground_state": {"method": "r²SCAN", "program": "dft", "energy_above_hull_meV_per_atom": 30, "magnetic_order": "none"}, "notes_on_the_results": {"notes": ["By Löwdin's projections in the DFT code, Pt1's d orbitals hold 9.03 electrons, and dxy + dx²−y² − (dxz + dyz)/2 − dz² is −0.03, with z along the axis of Vzz; Pt2's d orbitals hold 9.03 electrons, and dxy + dx²−y² − (dxz + dyz)/2 − dz² is +0.01, with z along the axis of Vzz; Pt3's d orbitals hold 9.03 electrons, and dxy + dx²−y² − (dxz + dyz)/2 − dz² is +0.01, with z along the axis of Vzz. These counts move charge from anions to cations, so they compare only between sites with like neighbours, and to about 0.03 electron. A positive imbalance makes Vzz more positive, but uneven p orbitals, which aren't counted, often outweigh it.", "The gradient at Pt1, Pt2 and Pt3 is what is left of large parts that cancel.", "At Sc1 and Sc2, a coarser mesh of k-points may change the gradient by up to a quarter, or by 0.04 × 10²¹ V/m² where it is small.", "We haven't compared a gradient at Pt1, Pt2 and Pt3 with measurement, so the known error doesn't cover it.", "Where the asymmetry is near 1, Vzz's sign and axis say little."]}, "run_times": {"this_property": ["r²SCAN single point with electric field gradients (8 atoms, 2,904 k-points): 2.3 min on 4 vCPUs (Intel Xeon).", "r²SCAN single point with electric field gradients on a coarser k-mesh as a check (8 atoms, 1,440 k-points): 34 s on 4 vCPUs (Intel Xeon).", "r²SCAN single point (8 atoms, 700 k-points): 35 s on 4 vCPUs (AMD EPYC).", "Together these used 14 vCPU-minutes."]}}